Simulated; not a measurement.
{"formula": "CsNb(PO4)2", "space_group": "C2/m", "property": "band gap", "method": {"name": "HSE06, without phonons or spin–orbit coupling, but for the values that name the coupling", "program": "dft"}, "notes": ["Coordinates of k are in the reciprocal axes of the conventional cell."], "structure": {"cell": {"a": 8.737, "b": 5.26, "c": 8.863, "beta": 93.48}, "sites": [["Cs", "2a", 0, 0, 0], ["Nb", "2c", 0, 0, 0.5], ["P", "4i", 0.3569, 0, 0.6924], ["O", "4i", 0.2114, 0, 0.5811], ["O", "4i", 0.322, 0, 0.8535], ["O", "8j", 0.0482, 0.264, 0.3517]], "relaxed_in": "r²SCAN", "starting_structure": "a measured one from the Crystallography Open Database"}, "values": {"band_gap_eV": 4.26, "gap_type": "indirect", "valence_top_at": "zone-boundary point k = (1, 0, −0.5)", "conduction_bottom_at": "Γ", "least_direct_gap_eV": 4.35, "least_direct_gap_at": "zone-boundary point k = (0, 0, 0.5)", "band_gap_with_spin_orbit_eV": 4.25}, "ground_state": {"method": "r²SCAN", "program": "dft", "energy_above_hull_meV_per_atom": 0, "band_gap_eV": 3.19, "magnetic_order": "none"}, "notes_on_the_results": {"notes": ["The gap with spin–orbit coupling is HSE06's, less the 0.01 eV that the coupling takes from the gap in r²SCAN on this structure."], "on_the_method": {"known_error": "In our tests on 35 oxides of early transition metals to which it gave over 4 eV, HSE06's gap was always wider than the measured one, mostly an edge of absorption, by 1.0 eV on average."}}, "run_times": {"this_property": ["HSE06 single point with band energies (12 atoms, 30 k-points, bands at 5 k-points): 13 s on 16 vCPUs (AMD EPYC).", "r²SCAN+SOC single point with band energies (12 atoms, 50 k-points, with a search for the band edges over many further k-points): 9 s on 16 vCPUs (AMD EPYC).", "Together these used 5.9 vCPU-minutes.", "Of these, the runs added for a study of the band edges with spin–orbit coupling (methods run: r²SCAN+SOC) used 2.4 vCPU-minutes.", "A calculation may also rest on runs that weren't added for it."]}}